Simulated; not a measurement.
{"formula": "TiCoPt2", "space_group": "P4/mmm", "property": "relaxed structure and formation energy", "method": {"name": "r²SCAN", "program": "dft", "known_error": "On magnetic metals in our tests, it missed measured formation enthalpies by 0.08 eV per atom and volumes by 2% on average. Its competing phases and elements may have used any of our builds. Put on one zero, their energies agreed within 0.13 meV per atom in nine of ten, but about one magnetic run in fifty ended in another state."}, "notes": ["A learned potential took the relaxation's first steps, and DFT finished it. No distortion of lower symmetry was looked for, except any that an order of spins or orbitals brings, so the crystal may be unstable against one.", "The values with spin–orbit coupling rest on a further run, with no atom moved and the spins started along c. All the others leave it out.", "The hull is built from a list of measured and predicted phases of these elements, in the same method. Most of those were relaxed by a learned potential and then loosely by DFT, which in a few left the potential's cell as it was.", "In our tests the cohesive energies of 22 transition metals missed by 0.4 eV per atom on average, and a compound carries its elements' errors in proportion.", "The states at the Fermi level are averaged over about 0.1 eV.", "The formation energy is relative to ω-Ti (lower in r²SCAN than its usual form), ferromagnetic fcc Co (lower in r²SCAN than its usual form) and fcc Pt.", "Our list of phases has no other structure of this formula, so none was compared.", "r²SCAN puts the magnetic metals Cr, Fe and Co too low in energy beside many of their compounds, so one that has been made can seem unstable, most of all where that element is among its competing phases. In our tests, the formation energies of CoSb, Co₂P, Zr₂Co, HfCo₂, FeGe, FeSi and Cr₃Si lay about 0.1 to 0.2 eV per atom above measured ones, but those of Pt's alloys with Cr or Fe (CrPt₃, FePt, FePt₃ and Fe₃Pt) lay about as far below.", "r²SCAN can give a metal moments that are too large, or that the real one lacks, and can choose the wrong order."], "values": {"formation_energy_eV_per_atom": -0.762, "energy_above_hull_meV_per_atom": 0, "cohesive_energy_eV_per_atom": 5.95, "band_gap_eV": 0.0, "states_at_fermi_level_per_eV_per_atom": 0.25, "unenhanced_sommerfeld_coefficient_mJ_per_K2_per_mol_of_atoms": 0.58, "density_g_per_cm3": 14.71, "volume_Å3_per_atom": 14.03, "magnetic_order": "antiferromagnetic", "kind_of_order_is_decided_in_this_method": true, "net_moment_μB_per_formula_unit": 0.0, "formation_energy_with_spin_orbit_eV_per_atom": -0.752, "band_gap_with_spin_orbit_eV": 0.0, "states_at_fermi_level_with_spin_orbit_per_eV_per_atom": 0.24, "dimensions_of_bonding": 3, "is_polar": false, "nearest_neighbours_Å": {"Co–Pt": 2.7, "Ti–Pt": 2.7}, "neighbours": {"Ti": "8 Pt at 2.70 Å and 4 Co at 2.72 Å [cuboctahedron]", "Co": "8 Pt at 2.70 Å and 4 Ti at 2.72 Å [cuboctahedron]", "Pt": "4 Ti at 2.70 Å, 4 Co at 2.70 Å and 4 Pt at 2.72 Å [cuboctahedron]"}, "shortest_distances_of_other_pairs_Å": {"Ti–Ti": 3.78, "Co–Co": 3.78}, "lowest_mixture_of_other_formulas": [{"formula": "Ti3Pt5", "space_group": "Ibam", "share_of_atoms": 0.5, "formation_energy_eV_per_atom": -1.021, "structure_is_from": "the Materials Project"}, {"formula": "TiPt3", "space_group": "P6_3/mmc", "share_of_atoms": 0.25, "formation_energy_eV_per_atom": -0.919, "structure_is_from": "the Materials Project"}, {"formula": "Co", "share_of_atoms": 0.25}], "energy_above_that_mixture_meV_per_atom": -21}, "structure": {"cell": {"a": 3.852, "c": 3.782}, "sites": [["Ti", "1a", 0, 0, 0], ["Co", "1c", 0.5, 0.5, 0], ["Pt", "2e", 0, 0.5, 0.5]], "relaxed_in": "r²SCAN", "before_relaxation": {"source": "a calculated one from the Alexandria database", "space_group": "P4/mmm", "cell": {"a": 3.845, "c": 3.831}, "sites": [["Ti", "1a", 0, 0, 0], ["Co", "1c", 0.5, 0.5, 0], ["Pt", "2e", 0, 0.5, 0.5]]}}, "notes_on_the_results": {"notes": ["The relaxed crystal is itself among the listed phases, one from Alexandria.", "Its electrons could fill whole bands, but these overlap the next by at least 0.73 eV."]}, "run_times": {"relaxation_and_ground_state": ["The learned potential PET-OMat, first guess at the structure, which DFT may not use (4 atoms): 6 s on 4 vCPUs (Intel Xeon).", "r²SCAN single point, 2 runs (4 atoms, spin-polarised): 7 s (150 k-points) and 11 s (768 k-points, light settings) on 4 vCPUs.", "r²SCAN relaxation, 4 runs (spin-polarised): from 7 s (4 atoms, 640 k-points, 5 steps) to 51 s (8 atoms, 810 k-points, 4 steps) on 4 vCPUs, summing to 2.4 min.", "r²SCAN single point, 8 runs: from 4 s (4 atoms, 768 k-points, light settings) to 21 s (8 atoms, 810 k-points, spin-polarised) on 4 vCPUs, summing to 1.8 min.", "r²SCAN single point with band energies (8 atoms, 810 k-points, bands at 175 k-points, spin-polarised): 3 s on one H100 GPU.", "r²SCAN single point with density of states (8 atoms, 216 k-points, 1,728-point k-mesh for the density of states, spin-polarised): 31 s on 4 vCPUs (Intel Xeon 6975P-C).", "r²SCAN+SOC single point with density of states (8 atoms, 216 k-points, 1,728-point k-mesh for the density of states): 13 s on one H100 GPU.", "Together these used 20 vCPU-minutes and 16 s of an H100."]}}